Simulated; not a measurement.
{"series": "Capture at the levels of C_O–La_Al in α-Al₂O₃", "what_changes": "the charge", "about": "These values are gathered from the members' own records, and the series may have further members that aren't given here. A pair of members is compared in the methods that have both. The methods disagree on it if two put it in opposite orders, each by more than any stated margin, and it's otherwise too close to tell if one is within that margin. Signs are counted likewise. A percentage is null where the mean size is within the margin. Agreement between methods doesn't show that they're right.", "quantities": [{"quantity": "the level above the valence band, in eV", "methods_and_checks": ["DFT, in supercells of 120 to 224 sites, with the screened hybrid HSE06, r²SCAN with 1/ε∞ of exact exchange (DD-r²SCAN), the middle-range hybrid HISS and plain r²SCAN. Each has its own band edges and its own curves, along the line between the two charges' minima. A small v is a vacancy. HSE06's levels passed their lab check, missing 55 measured ones, mostly in Si, Ge and GaN, by 0.13 eV on average (10% of the gap), while HISS's and r²SCAN's failed it. HSE06's differences within a host missed by 0.14 eV, nearly their own mean size, its only three in oxides were about 0.4 eV too shallow, and no gate oxide or silicon nitride was checked."], "members": [{"member": "(+3/+2)", "note": "Its own record has further notes. In C_O–La_Al(+3), C has left its site. In C_O–La_Al(+2), C has left its site. Its +3 is a form that was reached from a neighbouring charge, 1.64 eV (20% of the gap) under the search's, and other members may have such a form uncounted. The search for starts, in HSE06 or r²SCAN, met a state well under its own lowest C_O–La_Al(+3), at this charge or another, in which the host had rearranged further or another defect had formed. That state wasn't taken as a start."}, {"member": "(+2/+1)", "note": "+1 is never the stable charge. Its own record has further notes. In C_O–La_Al(+2), C has left its site. In C_O–La_Al(+1), C has left its site."}, {"member": "(+1/0)", "note": "+1 is never the stable charge. Its own record has further notes. In C_O–La_Al(+1), C has left its site.", "HSE06": 3.37, "DD-r²SCAN": 4.52, "HISS": 4.04, "r²SCAN": 2.6}]}, {"quantity": "the mean of the two charges' relaxation energies, in eV", "methods_and_checks": ["DFT, in supercells of 120 to 224 sites, with the screened hybrid HSE06, r²SCAN with 1/ε∞ of exact exchange (DD-r²SCAN), the middle-range hybrid HISS and plain r²SCAN. Each has its own band edges and its own curves, along the line between the two charges' minima. A small v is a vacancy. These missed their lab check: 20 in HSE06, mostly in GaN, were too large by 0.17 eV on average (53% of their mean), as an offset and not a factor, though changes within a host were good to 28%."], "members": [{"member": "(+3/+2)", "note": "Its own record has further notes. In C_O–La_Al(+3), C has left its site. In C_O–La_Al(+2), C has left its site. Its +3 is a form that was reached from a neighbouring charge, 1.64 eV (20% of the gap) under the search's, and other members may have such a form uncounted."}, {"member": "(+2/+1)", "note": "+1 is never the stable charge. Its own record has further notes. In C_O–La_Al(+2), C has left its site. In C_O–La_Al(+1), C has left its site."}, {"member": "(+1/0)", "note": "+1 is never the stable charge. Its own record has further notes. In C_O–La_Al(+1), C has left its site.", "HSE06": 1.59, "DD-r²SCAN": 1.7, "r²SCAN": 1.57}]}, {"quantity": "the classical barrier to capturing an electron, in eV, where the level is in the gap and the curves give one under 2.5", "methods_and_checks": ["DFT, in supercells of 120 to 224 sites, with the screened hybrid HSE06, r²SCAN with 1/ε∞ of exact exchange (DD-r²SCAN), the middle-range hybrid HISS and plain r²SCAN. Each has its own band edges and its own curves, along the line between the two charges' minima. A small v is a vacancy. These missed their lab check: half of 16 in HSE06 were 0.12 to 2.3 eV where the measured activation energy is under 0.09, so a high one doesn't show that the real capture is slow."], "members": [{"member": "(+3/+2)", "note": "Its own record has further notes. In C_O–La_Al(+3), C has left its site. In C_O–La_Al(+2), C has left its site. Its +3 is a form that was reached from a neighbouring charge, 1.64 eV (20% of the gap) under the search's, and other members may have such a form uncounted. HSE06's is over 2.5."}, {"member": "(+2/+1)", "note": "+1 is never the stable charge. Its own record has further notes. In C_O–La_Al(+2), C has left its site. In C_O–La_Al(+1), C has left its site. HSE06's is not found, as the level stops moving. In HSE06 and r²SCAN the carrier moves to other atoms on the way to the conduction band, and the curves follow it."}, {"member": "(+1/0)", "note": "+1 is never the stable charge. Its own record has further notes. In C_O–La_Al(+1), C has left its site."}]}, {"quantity": "the classical barrier to capturing a hole, in eV, where the level is in the gap and the curves give one under 2.5", "methods_and_checks": ["DFT, in supercells of 120 to 224 sites, with the screened hybrid HSE06, r²SCAN with 1/ε∞ of exact exchange (DD-r²SCAN), the middle-range hybrid HISS and plain r²SCAN. Each has its own band edges and its own curves, along the line between the two charges' minima. A small v is a vacancy. These missed their lab check: half of 16 in HSE06 were 0.12 to 2.3 eV where the measured activation energy is under 0.09, so a high one doesn't show that the real capture is slow."], "members": [{"member": "(+3/+2)", "note": "Its own record has further notes. In C_O–La_Al(+3), C has left its site. In C_O–La_Al(+2), C has left its site. Its +3 is a form that was reached from a neighbouring charge, 1.64 eV (20% of the gap) under the search's, and other members may have such a form uncounted.", "r²SCAN": 0.0}, {"member": "(+2/+1)", "note": "+1 is never the stable charge. Its own record has further notes. In C_O–La_Al(+2), C has left its site. In C_O–La_Al(+1), C has left its site."}, {"member": "(+1/0)", "note": "+1 is never the stable charge. Its own record has further notes. In C_O–La_Al(+1), C has left its site. HSE06's, DD-r²SCAN's and HISS's rest on an extended curve."}]}]}